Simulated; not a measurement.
{"subject": "Diffusion of one B adatom on Ru(0001)", "series": ["Adatoms on Ru(0001), in which the adatom changes", "B adatoms on metals' close-packed faces, in which the substrate's metal changes"], "substrate": "The cell has Ru₆₄ and one adatom, in 10.79 × 10.79 Å at 60°, and is 21.9 Å high. It was cut from the hcp crystal (a = 2.697 Å in r²SCAN+rVV10, and r²SCAN+rVV10's c/a of 1.577), with close-packed rows along x, and its lowest 32 atoms are held. The clean slab was relaxed in each semilocal method, also from one random shake, which found nothing lower by over 0.02 eV. No other reconstruction was tried, whatever the real face does.", "method": {"r²SCAN+rVV10": "Plane-wave PAW in the DFT code, with a cutoff of 450 eV (the middle of a smooth one), 3 × 3 k-points centred on Γ, Gaussian smearing of 0.15 eV extrapolated to zero, and a dipole correction. Sites and saddles were run without spin, unless a test of each found a lower magnetic state. Each site and saddle is converged to 0.03 eV/Å on DFT's own forces, and each saddle's DFT curvature along its path is negative or nearly zero, unless a doubt says otherwise. Forces had an SCF tolerance of 1e-6 eV an atom, which is looser than the default. Each energy had the default, and the program's search for lower electronic states.", "PBEsol": "Converged in the same way at its own lattice constant (-0.2%), with a cutoff of 420 eV. Its points began at r²SCAN+rVV10's, and it had no search of its own for other sites or paths.", "RPBE": "Converged in the same way at its own lattice constant (+1.4%), with a cutoff of 420 eV. Its points began at r²SCAN+rVV10's, and it had no search of its own for other sites or paths.", "search": "The learned potential PET-MAD-S v1.6.0, corrected to this case's 10 r²SCAN+rVV10 points, proposed the structures. From 6 unlike places it found 2 sites and traced 2 paths between sites. Exchange with the surface's atoms isn't covered. Every energy here is DFT's, but which sites a saddle joins, and the stability of each point in other directions, rest on that corrected potential.", "left_out": "The energies have no zero-point or thermal part, and no spin–orbit coupling. The cell is neutral, and the surface has no defects but those named."}, "known_errors": ["Against 87 measured barriers on flat faces, mostly of metals, r²SCAN+rVV10's median error is 26% (0.08 eV), more often too high than too low, which misses our mark of 20%. Between cases that share an adatom or a substrate and differ by over 0.1 eV, it has the right order in 169 of 186 pairs, with a mean error of 47% of the mean difference. The measurements have errors too, and those of different laboratories sometimes differ severalfold. On the 67 that all three have, the median errors are 25% in r²SCAN+rVV10, 26% in PBEsol and 19% in RPBE.", "Against 26 measured adsorption energies of metal atoms, nearly all on metals, r²SCAN+rVV10's median error is 26% (0.53 eV; always guessing the measured median gives 15%), and it binds too strongly in 21. That misses our mark of 10%.", "A harder search from other starts, begun on another potential, was made for 24 random cases of this sort. It changed none of 31 barriers by over 0.03 eV, and 2 more had a value in only one of the searches. Rearranged structures are only met by chance, and it met one over 0.1 eV below the usual search's lowest in 1 of those cases. In one its lowest site was 1.6 eV (20%) higher.", "In 15 random cases on flat metals, two more layers with a finer k-mesh and more vacuum changed barriers by a mean of 0.01 eV (2% of their mean size) and at most 0.03 eV, and adsorption energies by a mean of 0.04 eV (1% or less of their mean size) and at most 0.14 eV. In 1 case the larger cell gave no barrier. In one more the two cells' lowest sites were unlike structures, 2.8 eV apart.", "In 11 random cases on flat metals, a wider cell changed barriers by a mean of 0.01 eV (3% of their mean size) and at most 0.07 eV, and adsorption energies by a mean of 0.04 eV (1% of their mean size) and at most 0.11 eV. In one more the two cells' lowest sites were unlike structures, 1.1 eV apart."], "meanings": "An adsorption energy is from the clean slab and the free atom, and is negative where the atom binds. A barrier for hopping is the highest saddle on the lowest route that was found from the adatom's lowest site to a copy of it, less that site's energy. A structure counts as rearranged, and not as a site, if an atom of the slab has left its place, or if the adatom lies over 2 Å below where it would touch the slab from above (by covalent radii).", "doubts": ["Some of these results are doubtful; see the notes after them."], "energies_eV": {"barrier for hopping, in the easiest direction": {"r²SCAN+rVV10": 0.526, "PBEsol": 0.518, "RPBE": 0.496}, "adsorption energy": {"r²SCAN+rVV10": -6.557, "PBEsol": -6.828, "RPBE": -6.002}}, "agreement_between_methods": ["The barrier for hopping spans 0.030 eV among these 3 methods, or 6% of their mean size.", "The adsorption energy spans 0.826 eV among these 3 methods, or 13% of their mean size.", "They agree on the sign of each energy that more than one of them gives."], "rates_per_second": {"about": "At 25, 100, 250 and 400 °C, for crossing one copy of that saddle from the site that its barrier counts from, by transition-state theory with no tunnelling or recrossing. Every method takes r²SCAN+rVV10's prefactors, which treat the adatom alone, on a held slab, as a quantum harmonic oscillator. The prefactors haven't been checked against measurements, and an error of 0.1 eV in a barrier changes a rate 49-fold at 25 °C and 5.6-fold at 400 °C.", "hopping, in the easiest direction": {"prefactor": "1.0e13, 1.0e13, 9.9e12, 9.9e12 (from vibrations of 13.4, 13.4 and 17.1 THz at the site, and 17.6 and 17.9 THz across the saddle)", "r²SCAN+rVV10": "1.3e4, 7.9e5, 8.5e7, 1.1e9", "PBEsol": "1.8e4, 1.0e6, 1.0e8, 1.3e9", "RPBE": "4.2e4, 2.0e6, 1.7e8, 1.9e9", "fastest_over_slowest": "3.2, 2.5, 1.9, 1.7"}}, "routes_in_r²SCAN+rVV10": {"barrier for hopping, in the easiest direction": "Routes of this height span the whole plane. On the corrected potential one of them has 2 moves, of 1.6 and 1.6 Å, and advances by (-2.7, 0.0) Å."}, "sites_and_saddles_in_r²SCAN+rVV10": {"lowest site": {"place": "an hcp hollow (above an atom of the second layer)", "nearest_neighbours_A": "2 Ru at 2.00, 1 Ru at 2.01", "height_over_the_clean_slab's_outermost_atom_A": 1.18, "most_displaced_atom_of_the_slab": "Ru, by 0.12 Å", "adatom's_Bader_charge_e": 0.04, "adatom's_Hirshfeld_moment_muB": 0.0, "change_in_the_work_function_eV": 0.1, "atoms_around_the_adatom_A": "B 0.00 0.00 0.00; Ru 0.00 1.66 -1.12; Ru -1.44 -0.83 -1.12; Ru 1.44 -0.83 -1.12; Ru 0.00 0.00 -3.24; Ru 2.72 1.57 -1.18; Ru -2.72 1.57 -1.18; Ru 0.00 -3.15 -1.18"}, "saddle of the hop": {"energy_over_the_lowest_site_eV": 0.526, "place": "0.2 Å from a bridge", "nearest_neighbours_A": "2 Ru at 1.94", "height_over_the_clean_slab's_outermost_atom_A": 1.27, "most_displaced_atom_of_the_slab": "Ru, by 0.16 Å", "adatom's_Bader_charge_e": 0.08, "adatom's_Hirshfeld_moment_muB": 0.0, "change_in_the_work_function_eV": 0.07, "adatom's_rough_share_of_the_motion_along_the_path": 0.94, "atoms_around_the_adatom_A": "B 0.00 0.00 0.00; Ru 0.92 1.20 -1.21; Ru -0.58 -1.40 -1.21; Ru -1.81 1.04 -1.21; Ru 2.21 -1.28 -1.23; Ru 0.87 -0.50 -3.33; Ru -0.49 3.41 -1.27; Ru -3.20 -1.28 -1.27; Ru -0.48 1.83 -3.32; Ru -1.82 -0.50 -3.32; Ru 3.58 1.06 -1.28; Ru 0.87 -3.63 -1.28"}, "other site 1": {"energy_over_the_lowest_site_eV": 0.408, "place": "an fcc hollow (above no atom of the second layer)", "nearest_neighbours_A": "3 Ru at 2.02", "height_over_the_clean_slab's_outermost_atom_A": 1.26, "most_displaced_atom_of_the_slab": "Ru, by 0.11 Å", "adatom's_Bader_charge_e": 0.0, "adatom's_Hirshfeld_moment_muB": 0.0, "change_in_the_work_function_eV": 0.07, "atoms_around_the_adatom_A": "B 0.00 0.00 0.00; Ru -1.41 0.82 -1.18; Ru 0.00 -1.63 -1.18; Ru 1.41 0.82 -1.18; Ru -2.71 -1.57 -1.26; Ru 0.00 3.13 -1.26; Ru 2.71 -1.57 -1.26; Ru -1.35 -0.78 -3.31; Ru 0.00 1.56 -3.31; Ru 1.35 -0.78 -3.31"}}, "clean_surface": {"work_function_eV": {"r²SCAN+rVV10": 5.15, "PBEsol": 5.18, "RPBE": 4.85}, "top_layer's_d_band_centre_from_the_Fermi_level_eV": {"r²SCAN+rVV10": {"Ru": -1.57}}}, "free_atom": {"moment_muB": {"r²SCAN+rVV10": 1.0, "PBEsol": 1.0, "RPBE": 1.0}}, "notes_on_the_results": {"doubts": ["For the other site 1, the program warned in r²SCAN+rVV10 that it couldn't rule out a lower magnetic state."]}, "run_times": ["r²SCAN+rVV10 relaxation of a bulk metal in the DFT code (2 atoms): 12 s on 8 vCPUs (AMD EPYC).", "r²SCAN+rVV10 relaxation of a clean slab (64 atoms): 898 s on 16 vCPUs (AMD EPYC).", "search for sites and paths on the learned potential PET-MAD-S v1.6.0 (65 atoms): 106 s on 8 vCPUs (AMD EPYC).", "r²SCAN+rVV10 single points that steer the search in the DFT code (65 atoms): 228 s on 16 vCPUs (Intel Xeon).", "search for sites and paths on the learned potential PET-MAD-S v1.6.0, corrected to the DFT points so far, 3 runs (65 atoms): 74 to 198 s each on 8 vCPUs (AMD EPYC).", "r²SCAN+rVV10 points that settle a minimum, and its search for lower states, in the DFT code, 2 runs (65 atoms): 921 to 1,109 s each on 16 vCPUs (AMD EPYC).", "r²SCAN+rVV10 points that settle a saddle, and its search for lower states, in the DFT code (65 atoms): 1,788 s on 16 vCPUs (AMD EPYC 9755).", "r²SCAN+rVV10 single point of a clean slab, with the search for lower states, in the DFT code (64 atoms): 752 s on 16 vCPUs (AMD EPYC).", "r²SCAN+rVV10 states of a free atom in the DFT code (1 atoms): 117 s on 8 vCPUs (AMD EPYC).", "r²SCAN+rVV10 single points for the adatom's vibrations in the DFT code, 2 runs (65 atoms): 404 to 584 s each on 16 vCPUs (Intel Xeon).", "PBEsol relaxation of a bulk metal in the DFT code (2 atoms): 8 s on 8 vCPUs (AMD EPYC).", "PBEsol relaxation of a clean slab, 2 runs (64 atoms): 13 to 207 s each on 16 vCPUs (AMD EPYC).", "PBEsol single point of a clean slab, with the search for lower states, in the DFT code (64 atoms): 151 s on 16 vCPUs (AMD EPYC).", "PBEsol states of a free atom in the DFT code (1 atoms): 43 s on 8 vCPUs (AMD EPYC).", "PBEsol points that settle a minimum, and its search for lower states, in the DFT code (65 atoms): 194 s on 16 vCPUs (AMD EPYC).", "PBEsol points that settle a saddle, and its search for lower states, in the DFT code (65 atoms): 318 s on 16 vCPUs (AMD EPYC).", "RPBE relaxation of a bulk metal in the DFT code (2 atoms): 8 s on 8 vCPUs (AMD EPYC).", "RPBE relaxation of a clean slab, 2 runs (64 atoms): 14 to 187 s each on 16 vCPUs (AMD EPYC).", "RPBE single point of a clean slab, with the search for lower states, in the DFT code (64 atoms): 196 s on 16 vCPUs (AMD EPYC).", "RPBE states of a free atom in the DFT code (1 atoms): 189 s on 8 vCPUs (Intel Xeon).", "RPBE points that settle a minimum, and its search for lower states, in the DFT code (65 atoms): 253 s on 16 vCPUs (Intel Xeon).", "RPBE points that settle a saddle, and its search for lower states, in the DFT code (65 atoms): 329 s on 16 vCPUs (Intel Xeon)."]}